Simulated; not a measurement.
{"formula": "Y3CuGeS7", "space_group": "P6_3", "property": "point defect", "of": {"defect": "Cu vacancy"}, "method": {"name": "HSE06 supercell at one k-point, with the atoms held where r²SCAN left them after a search in PBEsol, and corrected for its size", "program": "VASP 6.6.1, with our DFT code for the band gap and the permittivities, and pydefect 0.10.1 for the correction"}, "notes": ["Charges from +1 to −1 were calculated, in a supercell of 48 atoms whose images lie 9.8 Å apart. There, at one mean-value k-point, away from Γ, VASP relaxed nine defect structures with PBEsol, and then, with r²SCAN, the best at each charge that the defect held. A relaxation stops, often at its first step in the second functional, once it is predicted to gain under 4 meV more in the first or 8 meV in the second, and that gain is counted. One that runs out of steps may have up to 50 meV left. The size correction (after Kumagai and Oba) uses a static permittivity of 14.6 to 16.4 by axis.", "The remaining notes are on the crystal's structure and ground state.", "r²SCAN puts Cu's and Ag's filled d levels too high, so such a compound's gap is typically 0.6 to 1.1 eV too narrow, and can close."], "caution": "Some of these results are doubtful; see the notes after them.", "values": {"host_band_gap_eV": 2.86, "stable_charges": [1, -1], "transition_levels": [{"charges": "+1/-1", "above_valence_band_eV": 0.39, "below_conduction_band_eV": 2.47}]}, "structure": {"cell": {"a": 9.844, "c": 5.855}, "sites": [["Y", "6c", 0.1359, 0.3582, 0], ["Cu", "2a", 0, 0, 0.0673], ["Ge", "2b", "1/3", "2/3", 0.4185], ["S", "2b", "1/3", "2/3", 0.7929], ["S", "6c", 0.0987, 0.577, 0.2593], ["S", "6c", 0.1013, 0.2581, 0.5462]], "relaxed_in": "r²SCAN", "starting_structure": "a calculated one from the Materials Project"}, "ground_state": {"method": "r²SCAN", "program": "our DFT code", "energy_above_hull_meV_per_atom": 0, "magnetic_order": "none"}, "notes_on_the_results": {"notes": ["VASP then ran HSE06 on three of the defect's structures and on the perfect cell, with the atoms held. Those are the states that were stable in r²SCAN or might become so, and the hybrid hasn't tested any other charge. The valence-band top is the perfect cell's highest level, moved by r²SCAN's step from its k-point to the true top, and the gap of 2.9 eV is HSE06's by our DFT code.", "As the Fermi level rises through the gap, the defect's charge goes from +1 to −1. (+1/−1) lies 0.39 eV above the valence-band top and 2.47 eV below the conduction-band bottom. It takes more than one electron at once (negative U), and there the charge 0 lies 0.23 eV higher.", "Counting from the valence-band top, the study from r²SCAN's energies, in the same gap, has (+1/−1) at 0.31 eV.", "At a charge of −1, its 3 nearest S (at first 2.22 Å away) move by under 0.05 Å on average. At a charge of +1, its 3 nearest S (at first 2.22 Å away) move by up to 0.2 Å outwards and 0.8 Å inwards, and two S have formed a bond of 2.11 Å.", "HSE06 often makes so wide a gap too narrow, by a few tenths of an eV or, in the widest, by over 2 eV, so levels may lie further from one edge or both than is given, and one just inside the true gap may be missed."], "on_the_method": {"known_error": "This sort of defect wasn't checked systematically, but donors' levels deeper than 0.1 eV were 0.3 eV from measured ones on average, and anion vacancies' 0.5 eV."}}, "run_times": {"this_property": ["Our DFT code, r²SCAN single point (24 atoms, 36 k-points): 18 s on 4 vCPUs (AMD EPYC).", "Our DFT code, HSE06 single point with band energies (24 atoms, 36 k-points, bands at 3 k-points): 3.8 min on 16 vCPUs (AMD EPYC).", "Our DFT code, r²SCAN single point with band energies (24 atoms, 45 k-points, bands at 4 k-points): 28 s on 4 vCPUs (AMD EPYC).", "Our DFT code, r²SCAN DFPT Γ-point phonons, permittivity and Born charges with their ground state (24 atoms, 45 k-points, further k-points of its own for the field's response): 2.0 min on 16 vCPUs (AMD EPYC).", "pydefect, finite-size charge corrections, 17 runs: 2 to 4 s each on 4 vCPUs, summing to 48 s.", "Its runs, timed or not, include those on the perfect crystal, and the semilocal search for the defect's structures."]}}